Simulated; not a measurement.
{"title": "On CoCl₂(10-14) with one added CoCl₂ unit, one Co atom takes 1 en", "sort": "ligand addition", "process": "A model of a step in thermal atomic layer etching. Materials and reagents are varied systematically, so this pair needn't be a known or workable etch.", "surface": "CoCl₂(10-14) with one added CoCl₂ unit. The reacting atom is the added Co. As prepared it has 4 Cl as neighbours, of which 1 Cl is terminal. But the starting surface here is a rebuilt form that a search found, 0.15 eV below the prepared one in r²SCAN+rVV10, in which the Co atom has moved 2.9 Å and has 4 Cl as neighbours.", "notation": "Each energy is that of its equation's right side less the left, so it's negative where energy is released. What isn't in square brackets is a gas. en is ethylenediamine.", "series": [{"series": "On chlorides, heavier halides and chlorinated surfaces, a metal atom takes 1 en", "what_changes": "the surface", "here": "CoCl₂(10-14) with one added CoCl₂ unit"}, {"series": "On CoCl₂(10-14) with one added CoCl₂ unit, one Co atom takes 1 of a neutral base", "what_changes": "the ligand", "here": "en"}], "method": {"slab": "The slab was cut from the crystal, at r²SCAN+rVV10's lattice, as a stoichiometric and nonpolar one whose ending the learned potential PET-MAD chose. Both its sides were relaxed in r²SCAN+rVV10 before its lowest atoms were held. One formula unit was then put on top, in the lowest place that the potential found, as a model of a rough surface. Its ions start in high spin, all parallel. The searches for lower electronic states keep that order, and no Hubbard U is used. For this record DFT relaxed all but the 18 held atoms of the slab's 75 (Co₂₅Cl₅₀), in a periodic cell of 12.70 by 12.70 Å at 67° (1.49 nm²) that is 30 Å high.", "dft": "Plane-wave PAW DFT in our DFT code, with a cutoff of 570 eV (around which the plane waves fade out), the Γ point alone, Gaussian smearing of 0.02 eV and a dipole correction. Each gas is one molecule in a box, at the same cutoff. Structures were converged on r²SCAN+rVV10's own forces, to 0.03 eV/Å unless a doubt says otherwise, by our optimiser, in which a learned potential only chooses the next point. Each energy is then a single point with a search for lower electronic states, magnetic ones included. The values in HSE06-D3(BJ), rev-vdW-DF2, RPBE and ωB97M-V are such single points on r²SCAN+rVV10's structures, and not those methods' own minima or saddles. RPBE has no dispersion term, so can put a state that dispersion binds, as it does a large adsorbed molecule, far too high.", "search": "Each changed surface was searched with the potential PET-MAD-S 1.6, learned from r²SCAN without spin, with D3(BJ) added, in 144 to 480 relaxations from random starts, short hot dynamics, ligands placed anew and hops of anions. That potential was shown Mg in place of Co, and Zn for the reacting atom. The lowest forms were then annealed and ranked again by a second learned potential, for further starts. Only forms in which every ligand is whole and bonded to the reacting atom, and no other metal atom has moved by over 1.6 Å, were counted. Those counts include a deeper search, from new starts and with more moves of anions, for the surface without its Co atom and 2 Cl. The vacancy was also searched without the limit on moves, which gained 0.1 eV at most. More starts were then made from these states' forms and their relatives' (with other ligands, or more or fewer, on this slab or a like one), and most were first relaxed and ranked with a second learned potential. Such a start led DFT to the given form of [the starting surface] and [the surface with 1 en on its Co atom]. This record's counts and times leave out that ranking, and the starts that weren't kept. Molecules' shapes and spins were searched with the learned potential OrbMol-v2. DFT relaxed the lowest one or few of each, and its own lowest is given. A lower form may exist.", "crystal": "The bulk crystal is CoCl₂ in the space group R-3m, relaxed in r²SCAN+rVV10, with a 7×7×7 mesh of k-points. It starts as a ferromagnet, and its largest moment in μB ends at 2.7 in HSE06-D3(BJ), 2.5 in RPBE, 2.5 in rev-vdW-DF2, 2.6 in r²SCAN+rVV10 and 2.7 in ωB97M-V."}, "known_errors": ["This sort of step hasn't been checked against measurements on surfaces.", "A search with twice the effort and another seed led DFT to a form of one of the changed surfaces over 0.1 eV lower in 11 of 46 repeated cases (by up to 1.33 eV). Those repeats were made without any deeper search. On halides, slabs with 1.5 to 2.1 times the atoms changed 12 cases' energies by 0.076 eV on average (2.1% of their mean size), and by at most 0.22. VASP, on the same structures and where it found the same total moments, changed 26 cases' energies by 0.035 eV on average (1.3% of their mean size), and by at most 0.18. A finer k-mesh changed 24 cases' energies by 0.007 eV on average (0.2% of their mean size), and by at most 0.08.", "With two or more ligands on the atom, one search alone can miss a far lower form. ", "Molecules and crystals passed our check of the changes between like cases, against measured or tabulated enthalpies, which include the vibrations that these energies lack. r²SCAN+rVV10's mean errors, with their shares of the enthalpies' mean size, were 0.17 eV (5%) for 19 sublimations of halides, 0.10 eV (9%) for 13 gaseous dimers and adducts, 0.31 eV (33%) for 9 gas reactions that each exchange two to four F for Cl (half of it from InF₃ alone) and 0.33 eV (35%) for 4 reactions that form gaseous acetylacetonates. In the first two groups its values mostly lie above the enthalpies. On r²SCAN+rVV10's structures the four shares were 4, 8, 50 and 52% in HSE06-D3(BJ); 11, 10, 39 and 46% in rev-vdW-DF2; 43, 42, 41 and 53% in RPBE; 4, 5, 35 and 24% in ωB97M-V.", "Energies are electronic ones, extrapolated to no smearing, with no zero-point, thermal or entropy terms and no spin–orbit coupling. They hold for this slab and coverage, and the slab's size wasn't varied for this case.", "These are differences between minima. No barrier was calculated, nor any decomposition of the ligands, and each gas is the one written molecule, though some would condense or form larger ones."], "values": [{"quantity": "energy to take up the last ligand", "definition": "[the starting surface] + en → [the surface with 1 en on its Co atom]", "eV": {"r²SCAN+rVV10": -2.56, "HSE06-D3(BJ)": -2.65, "rev-vdW-DF2": -2.18, "RPBE": -1.3}, "agreement": "The 3 methods with dispersion agree on the sign, and span 0.47 eV, or 18% of r²SCAN+rVV10's value. RPBE, without dispersion, has the same sign as r²SCAN+rVV10."}, {"quantity": "energy for the atom to leave with its ligands", "definition": "[the surface with 1 en on its Co atom] → [the surface without its Co atom and 2 Cl] + CoCl₂(en)", "eV": {"r²SCAN+rVV10": 1.93, "HSE06-D3(BJ)": 1.88, "rev-vdW-DF2": 1.69, "RPBE": 0.18}, "agreement": "The 3 methods with dispersion agree on the sign, and span 0.24 eV, or 12% of r²SCAN+rVV10's value. RPBE, without dispersion, has the same sign as r²SCAN+rVV10."}, {"quantity": "energy for the atom to leave as its plain halide", "definition": "[the starting surface] → [the surface without its Co atom and 2 Cl] + CoCl₂", "eV": {"r²SCAN+rVV10": 1.56, "HSE06-D3(BJ)": 1.38, "rev-vdW-DF2": 1.44, "RPBE": 0.37, "ωB97M-V": 1.33}, "agreement": "The 4 methods with dispersion agree on the sign, and span 0.23 eV, or 15% of r²SCAN+rVV10's value. RPBE, without dispersion, has the same sign as r²SCAN+rVV10."}, {"quantity": "energy of the whole removal from this site", "definition": "[the starting surface] + en → [the surface without its Co atom and 2 Cl] + CoCl₂(en)", "eV": {"r²SCAN+rVV10": -0.63, "HSE06-D3(BJ)": -0.77, "rev-vdW-DF2": -0.49, "RPBE": -1.11, "ωB97M-V": -0.8}, "agreement": "The 4 methods with dispersion agree on the sign, and span 0.31 eV, or 49% of r²SCAN+rVV10's value. RPBE, without dispersion, has the same sign as r²SCAN+rVV10."}, {"quantity": "energy of the whole removal from the bulk crystal", "definition": "[one Co atom's share of the bulk crystal] + en → CoCl₂(en)", "eV": {"r²SCAN+rVV10": 0.11, "HSE06-D3(BJ)": 0.2, "rev-vdW-DF2": -0.04, "RPBE": -0.71, "ωB97M-V": 0.25}, "agreement": "The 4 methods with dispersion disagree on the sign, and span 0.29 eV, at least twice the size of r²SCAN+rVV10's value. RPBE, without dispersion, has the opposite sign to r²SCAN+rVV10."}], "notes": ["In rev-vdW-DF2 a slab has next to no gap where r²SCAN+rVV10 gives it one, so those values are less sure.", "HSE06-D3(BJ)'s values are less sure, since the program warned of the starting surface, the surface with 1 en on its Co atom and the surface without its Co atom and 2 Cl (dispersion reference change).", "D3's coefficients for Co switch near these structures, by a step of about 0.05 eV for each such atom, so HSE06-D3(BJ)'s values, and any that build on them, are less sure."], "states": {"about": "All of these are r²SCAN+rVV10's, unless a key names another method. An atom's number is its place in the cell, and a bonded neighbour is any atom within about 1.3 times the sum of the covalent radii. Atoms' moments are Hirshfeld's. A slab's gap and edges are those of the whole thin slab at its k-points, surface states and underside included, so they aren't the material's own. Where a molecule has no bound empty level, its LUMO is a state of its box. The dipole is the whole cell's, and is positive where its positive end is on top. Numbers differ from state to state. Positions are those of the reacting atom, its ligands and their bonded neighbours, or of the atoms around a vacancy, with the vacuum along +z.", "each": [{"state": "the starting surface", "formula": "Co₂₅Cl₅₀", "other_starts_relaxed_by_dft_lie_higher_by_eV": [0.15], "bonded_neighbours_Å": {"Co73": "Cl74 2.19, Cl75 2.19, Cl63 2.30, Cl45 2.39"}, "bonds_that_tie_it_to_the_surface_Å": {"Co73": [2.19, 2.19, 2.3, 2.39]}, "bader_charges_e": {"Co73": 1.1}, "moments_muB": {"cell": 75.0, "Co73": 2.51, "sizes on the other Co": "2.62 to 2.64"}, "gap_eV": {"r²SCAN+rVV10": 1.24, "HSE06-D3(BJ)": 3.71}, "band_edges_from_the_vacuum_eV": {"r²SCAN+rVV10": {"highest_filled": -6.59, "lowest_empty": -5.35}, "HSE06-D3(BJ)": {"highest_filled": -7.79, "lowest_empty": -4.08}}, "dipole_e_Å": -0.15, "positions_Å": "Cl45 9.24 -4.32 13.93; Cl63 7.39 -1.58 14.16; Co73 8.33 -3.00 15.70; Cl74 10.11 -1.91 16.36; Cl75 6.64 -4.23 16.36"}, {"state": "the surface with 1 en on its Co atom", "formula": "Co₂₅C₂H₈N₂Cl₅₀", "other_starts_relaxed_by_dft_lie_higher_by_eV": [0.23, 0.24, 0.25, 0.51], "bonded_neighbours_Å": {"Co73": "N76 2.10, N79 2.15, Cl75 2.32, Cl74 2.32, Cl63 2.39"}, "bonds_that_tie_it_to_the_surface_Å": {"Co73": [2.32, 2.32, 2.39]}, "ligands'_bonds_to_metal_atoms_Å": ["en: N76–Co73 2.10, N79–Co73 2.15"], "rise_from_its_starting_place_Å": 0.51, "bader_charges_e": {"Co73": 1.2, "N76": -1.1, "N79": -1.09, "sum over the ligands": 0.23}, "moments_muB": {"cell": 75.0, "Co73": 2.61, "sizes on the other Co": "2.61 to 2.64"}, "gap_eV": {"r²SCAN+rVV10": 1.18, "HSE06-D3(BJ)": 3.62}, "band_edges_from_the_vacuum_eV": {"r²SCAN+rVV10": {"highest_filled": -5.35, "lowest_empty": -4.18}, "HSE06-D3(BJ)": {"highest_filled": -6.45, "lowest_empty": -2.83}}, "dipole_e_Å": 0.8, "positions_Å": "Cl63 7.27 -1.56 13.84; Co73 7.33 -1.78 16.22; Cl74 9.65 -1.83 16.33; Cl75 6.93 -4.06 16.30; N76 5.36 -1.46 16.88; C77 4.97 -0.04 16.72; C78 6.16 0.84 17.07; N79 7.32 0.37 16.30; H80 5.24 -1.78 17.83; H81 4.79 -2.07 16.29; H82 4.70 0.10 15.68; H83 4.10 0.22 17.33; H84 6.40 0.74 18.13; H85 5.92 1.88 16.88; H86 7.26 0.69 15.33; H87 8.19 0.73 16.66"}, {"state": "en", "formula": "C₂H₈N₂", "other_starts_relaxed_by_dft_lie_higher_by_eV": [0.15], "bader_charges_e": {"N4": -1.04}}, {"state": "the surface without its Co atom and 2 Cl", "formula": "Co₂₄Cl₄₈", "other_starts_relaxed_by_dft_lie_higher_by_eV": [1.27], "bonded_neighbours_Å": {"Cl62": "Co15 2.32, Co17 2.32", "Cl45": "Co7 2.42, Co17 2.49, Co15 2.49", "Co17": "Cl62 2.32, Cl63 2.32, Cl47 2.35, Cl49 2.49, Cl45 2.49", "Co15": "Cl62 2.32, Cl72 2.32, Cl44 2.35, Cl60 2.49, Cl45 2.49", "Cl72": "Co10 2.32, Co15 2.32", "Co10": "Cl61 2.32, Cl72 2.32, Cl58 2.35, Cl60 2.49, Cl59 2.49"}, "moments_muB": {"cell": 72.0, "sizes on the other Co": "2.62 to 2.64"}, "gap_eV": {"r²SCAN+rVV10": 1.56, "HSE06-D3(BJ)": 3.9}, "dipole_e_Å": 0.01, "positions_Å": "Co10 17.50 11.90 13.64; Co15 14.56 9.95 13.64; Co17 11.62 8.00 13.64; Cl45 14.06 7.51 13.74; Cl62 12.31 10.15 14.15; Cl72 15.25 12.10 14.15"}, {"state": "CoCl₂(en)", "formula": "CoC₂H₈N₂Cl₂", "other_starts_relaxed_by_dft_lie_higher_by_eV": [0.05, 0.66], "bonded_neighbours_Å": {"Co1": "N7 2.09, N4 2.09, Cl3 2.18, Cl2 2.18"}, "bader_charges_e": {"Co1": 1.16, "Cl2": -0.69, "Cl3": -0.69, "N4": -1.08, "N7": -1.08}, "moments_muB": {"molecule": 3.0, "Co1": 2.58, "Cl2": 0.14, "Cl3": 0.14}, "homo_lumo_gap_eV": {"r²SCAN+rVV10": 1.65, "HSE06-D3(BJ)": 4.23}, "positions_Å": "Co1 8.45 9.29 8.90; Cl2 7.30 8.88 10.71; Cl3 9.54 10.97 8.04; N4 7.32 8.48 7.34; C5 7.79 7.09 7.21; C6 9.30 7.05 7.34; N7 9.69 7.63 8.65; H8 7.50 9.01 6.50; H9 6.33 8.52 7.53; H10 7.33 6.51 8.01; H11 7.49 6.63 6.26; H12 9.67 6.02 7.21; H13 9.76 7.67 6.57; H14 10.67 7.87 8.66; H15 9.52 6.97 9.41"}, {"state": "CoCl₂", "formula": "CoCl₂", "bonded_neighbours_Å": {"Co1": "Cl2 2.06, Cl3 2.06"}, "bader_charges_e": {"Co1": 1.06, "Cl3": -0.53}, "moments_muB": {"molecule": 3.0, "Co1": 2.58, "Cl2": 0.21, "Cl3": 0.21}}]}, "run_times": ["r²SCAN+rVV10 relaxation in our DFT code, with the learned potential PET-MAD choosing the steps, 13 runs (72 to 87 atoms): 349 to 2,918 s each on 16 vCPUs (AMD EPYC, AMD EPYC 9755, Intel Xeon, Intel Xeon 6975P-C).", "r²SCAN+rVV10 single point in our DFT code, with a search for lower electronic states, 12 runs (72 to 87 atoms): 265 to 1,333 s each on 16 vCPUs (AMD EPYC, AMD EPYC 9755, Intel Xeon 6975P-C).", "search for low forms with the learned potential PET-MAD and D3(BJ), 5 runs (72 to 87 atoms): 703 to 1,332 s each on 16 vCPUs (AMD EPYC, Intel Xeon).", "search for low forms with the learned potential PET-MAD and D3(BJ) (75 atoms): 936 s on 32 vCPUs (AMD EPYC).", "rev-vdW-DF2 single point in our DFT code, with a search for lower electronic states, 4 runs (72 to 87 atoms): 110 to 1,021 s each on 16 vCPUs (AMD EPYC, AMD EPYC 9755).", "RPBE single point in our DFT code, with a search for lower electronic states, 4 runs (72 to 87 atoms): 76 to 852 s each on 16 vCPUs (AMD EPYC, AMD EPYC 9755).", "HSE06-D3(BJ) single point in our DFT code, with a search for lower electronic states, 4 runs (72 to 87 atoms): 45 to 56 s each on one H100.", "ωB97M-V single point in our DFT code, with a search for lower electronic states, 2 runs (72 to 75 atoms): 138 to 149 s each on one H100.", "anneals by molecular dynamics, and relaxations with a learned potential, and not DFT, 3 runs (72 to 87 atoms): 70 to 110 s each on one shared H100.", "search for a molecule's low forms with the learned potential OrbMol-v2, 3 runs (3 to 15 atoms): 11 to 38 s each on 8 vCPUs (AMD EPYC).", "r²SCAN+rVV10 relaxation of a molecule in our DFT code, with the learned potential OrbMol-v2 choosing the steps, 6 runs (3 to 15 atoms): 18 to 361 s each on 16 vCPUs (AMD EPYC, Intel Xeon).", "r²SCAN+rVV10 single point of a molecule in our DFT code, with a search for lower electronic states, 3 runs (3 to 12 atoms): 40 to 79 s each on 8 vCPUs (AMD EPYC).", "rev-vdW-DF2 single point of a molecule in our DFT code, with a search for lower electronic states, 2 runs (3 to 12 atoms): 26 to 40 s each on 8 vCPUs (AMD EPYC).", "RPBE single point of a molecule in our DFT code, with a search for lower electronic states, 2 runs (3 to 12 atoms): 15 to 25 s each on 8 vCPUs (AMD EPYC).", "HSE06-D3(BJ) single point of a molecule in our DFT code, with a search for lower electronic states (12 atoms): 32 s on 8 vCPUs (AMD EPYC).", "ωB97M-V single point of a molecule in our DFT code, with a search for lower electronic states (12 atoms): 86 s on 8 vCPUs (AMD EPYC).", "ωB97M-V single point in our DFT code, with a search for lower electronic states (72 atoms): 126 s on one H200.", "r²SCAN+rVV10 single point of a molecule in our DFT code, with a search for lower electronic states, 3 runs (15 atoms): 87 to 261 s each on 16 vCPUs (AMD EPYC, Intel Xeon, Intel Xeon 6975P-C).", "rev-vdW-DF2 single point of a molecule in our DFT code, with a search for lower electronic states (15 atoms): 47 s on 16 vCPUs (Intel Xeon 6975P-C).", "RPBE single point of a molecule in our DFT code, with a search for lower electronic states (15 atoms): 47 s on 16 vCPUs (AMD EPYC).", "HSE06-D3(BJ) single point of a molecule in our DFT code, with a search for lower electronic states (15 atoms): 14 s on one H100.", "ωB97M-V single point of a molecule in our DFT code, with a search for lower electronic states (15 atoms): 31 s on one H100.", "HSE06-D3(BJ) single point of a molecule in our DFT code, with a search for lower electronic states (3 atoms): 17 s on one H200.", "ωB97M-V single point of a molecule in our DFT code, with a search for lower electronic states (3 atoms): 27 s on one H200.", "r²SCAN+rVV10 single point of the bulk crystal in our DFT code, with a search for lower electronic states (3 atoms): 8 s on 16 vCPUs (AMD EPYC).", "rev-vdW-DF2 single point of the bulk crystal in our DFT code, with a search for lower electronic states (3 atoms): 6 s on 16 vCPUs (AMD EPYC).", "RPBE single point of the bulk crystal in our DFT code, with a search for lower electronic states (3 atoms): 6 s on 16 vCPUs (AMD EPYC).", "HSE06-D3(BJ) single point of the bulk crystal in our DFT code, with a search for lower electronic states (3 atoms): 100 s on 16 vCPUs (AMD EPYC).", "ωB97M-V single point of the bulk crystal in our DFT code, with a search for lower electronic states (3 atoms): 30 s on one H200."]}